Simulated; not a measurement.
{"formula": "CsNa2CuO2", "space_group": "Pnnm", "property": "relaxed structure and formation energy", "method": {"name": "r²SCAN", "program": "dft", "known_error": "On oxides and halides in our tests, it missed measured formation enthalpies by 0.07 eV per atom and volumes by 1% on average. Its competing phases and elements may have used any of our builds. Put on one zero, their energies agreed within 0.13 meV per atom in nine of ten, but about one magnetic run in fifty ended in another state."}, "notes": ["A learned potential took the relaxation's first steps, and DFT finished it. No distortion of lower symmetry was looked for, except any that an order of spins or orbitals brings, so the crystal may be unstable against one.", "The hull is built from a list of measured and predicted phases of these elements, in the same method. Most of those were relaxed by a learned potential and then loosely by DFT, which in a few left the potential's cell as it was.", "In our tests the cohesive energies of 22 transition metals missed by 0.4 eV per atom on average, and a compound carries its elements' errors in proportion.", "The formation energy is relative to bcc Cs, bcc Na, fcc Cu and O₂ molecules.", "r²SCAN binds monovalent Cu in oxides too weakly against divalent Cu and the metal, by about 0.1 eV for each Cu atom in our test against measurement. So it makes Cu₂O unstable against CuO and Cu, though the real one is stable.", "r²SCAN puts Cu's and Ag's filled d levels too high, so such a compound's gap is typically 0.8 to 1.5 eV too narrow, and can close."], "structure": {"cell": {"a": 5.672, "b": 9.599, "c": 4.154}, "sites": [["Cs", "2a", 0, 0, 0], ["Na", "4g", 0.49, 0.219, 0], ["Cu", "2c", 0, 0.5, 0], ["O", "4g", 0.1648, 0.6596, 0]], "relaxed_in": "r²SCAN", "before_relaxation": {"source": "a calculated one from the Alexandria database", "space_group": "Pnnm", "cell": {"a": 5.722, "b": 9.823, "c": 4.197}, "sites": [["Cs", "2a", 0, 0, 0], ["Na", "4g", 0.4899, 0.2182, 0], ["Cu", "2c", 0, 0.5, 0], ["O", "4g", 0.1668, 0.6578, 0]]}}, "values": {"formation_energy_eV_per_atom": -1.211, "energy_above_hull_meV_per_atom": 3, "cohesive_energy_eV_per_atom": 3.28, "band_gap_eV": 2.12, "gap_is_direct": false, "least_direct_gap_eV": 2.19, "density_g_per_cm3": 4.03, "volume_Å3_per_atom": 18.85, "magnetic_order": "none", "dimensions_of_bonding": 3, "is_polar": false, "nearest_neighbours_Å": {"Cu–O": 1.79, "Na–O": 2.28, "Cs–O": 3.21}, "neighbours": {"Cs": "6 O (4 at 3.21 and 2 at 3.40 Å) and 8 Na (4 at 3.40, 2 at 3.48 and 2 at 3.58 Å)", "Na": "3 O (1 at 2.28 and 2 at 2.33 Å) [NaO₃ trigonal plane]", "Cu": "2 O at 1.79 Å (180° apart)", "O": "1 Cu at 1.79 Å, 3 Na (1 at 2.28 and 2 at 2.33 Å) and 3 Cs (2 at 3.21 and 1 at 3.40 Å)"}, "shortest_distances_of_other_pairs_Å": {"Na–Cu": 2.96, "Cs–Cu": 3.52, "Na–Na": 3.57}, "lowest_mixture_of_other_formulas": [{"formula": "Na2O", "space_group": "Fm-3m", "share_of_atoms": 0.5, "formation_energy_eV_per_atom": -1.356, "structure_is_from": "the Materials Project"}, {"formula": "CsCuO", "space_group": "Cmcm", "share_of_atoms": 0.5, "formation_energy_eV_per_atom": -1.072, "structure_is_from": "the Materials Project"}], "energy_above_that_mixture_meV_per_atom": 3}, "notes_on_the_results": {"notes": ["Through its 3 O, Na shares corners with 6 Na (Na–O–Na 101 to 126°). That count leaves out Cs and Cu.", "Another structure of this formula, one from Alexandria in space group I4/mmm, lies 2 meV per atom below the crystal, which counts as a tie, and its volume is about 7% smaller.", "No moments survive from a start with parallel spins.", "The band gap is indirect, from the zone-boundary point k = (0, 0.5, 0.5) to Γ. The least direct gap lies at Γ. Here k is in the reciprocal axes of the conventional cell."]}, "run_times": {"relaxation_and_ground_state": ["The learned potential PET-MAD, first guess at the structure, which DFT may not use (12 atoms): 12 s on 4 vCPUs (Intel Xeon).", "r²SCAN single point, 2 runs (12 atoms): 13 s (168 k-points) and 24 s (40 k-points, spin-polarised) on 4 vCPUs (Intel Xeon).", "r²SCAN relaxation (12 atoms, 40 k-points, 6 steps): 22 s on 4 vCPUs (Intel Xeon).", "r²SCAN single point with band energies, 2 runs (12 atoms, 40 k-points): 9 s (bands at 19 k-points) and 19 s (bands at 79 k-points) on 4 vCPUs (Intel Xeon).", "Together these used 6.6 vCPU-minutes."]}}